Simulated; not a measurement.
{"formula": "V2WO8", "space_group": "Cm", "property": "electronic permittivity and Born charges", "method": {"name": "HSE06 perturbation theory, with the ions held, on the structure from r²SCAN", "program": "dft", "known_error": "In our tests of HSE06 on 19 crystals without moments, the electronic permittivity was typically 2% from the measured one, and at worst 35% too low."}, "notes": ["Those differ slightly, which adds to the error of any difference between the runs, and can by itself fail a check.", "The indices and the reflectance, at normal incidence, hold well below the gap and above the vibrations, and the polarisability is by Clausius and Mossotti's relation. A single permittivity is a mean over directions, and the single index and the reflectance follow from the mean electronic permittivity. The principal indices are listed lowest first, and the birefringence is their spread.", "Tensors have x along a and y in the plane of a and b, and a Born tensor is that of the atom at its site's listed position, with a row for each direction of the field. An element's sites are numbered in the structure's order.", "The structure's stability wasn't tested in HSE06.", "The values leave out spin–orbit coupling.", "The remaining notes are on the crystal's structure and ground state.", "The gap in r²SCAN is typically 20 to 30% too narrow, by our tests."], "caution": "Some of these results are doubtful; see the notes after them.", "values": {"electronic_permittivity": 4.86, "refractive_index": 2.21, "principal_refractive_indices": [1.944, 2.272, 2.378], "birefringence": 0.434, "reflectance_below_the_gap": 0.141, "electronic_polarisability_Å3_per_formula_unit": 19.2, "electronic_permittivity_tensor": [[5.64, 0, 0.16], [0, 5.16, 0], [0.16, 0, 3.79]], "born_charges_e": [{"site": "V1", "mean": 5.64, "tensor": [[6.84, 0, 0.48], [0, 6.02, 0], [0.31, 0, 4.06]]}, {"site": "V2", "mean": 5.74, "tensor": [[6.84, 0, 0.53], [0, 6.18, 0], [0.4, 0, 4.19]]}, {"site": "W", "mean": 8.99, "tensor": [[10.8, 0, 0.09], [0, 10.35, 0], [0.44, 0, 5.81]]}, {"site": "O1", "mean": -1.33, "tensor": [[-0.61, 0, -0.24], [0, -0.64, 0], [-0.08, 0, -2.75]]}, {"site": "O2", "mean": -3.28, "tensor": [[-7.67, 0, -0.16], [0, -1.29, 0], [-0.34, 0, -0.87]]}, {"site": "O3", "mean": -1.94, "tensor": [[-1.01, 0, -0.05], [0, -0.9, 0], [0, 0, -3.9]]}, {"site": "O4", "mean": -3.33, "tensor": [[-7.67, 0, -1.62], [0, -1.3, 0], [-1.02, 0, -1.01]]}, {"site": "O5", "mean": -1.37, "tensor": [[-0.62, 0, -0.19], [0, -0.66, 0], [-0.06, 0, -2.83]]}, {"site": "O6", "mean": -2.79, "tensor": [[-2.55, 0, 0.58], [0, -4.95, 0], [0.22, 0, -0.87]]}, {"site": "O7", "mean": -3.49, "tensor": [[-1.78, 0, 0], [0, -7.76, 0], [-0.08, 0, -0.93]]}, {"site": "O8", "mean": -2.84, "tensor": [[-2.58, 0, 0.59], [0, -5.06, 0], [0.21, 0, -0.88]]}]}, "structure": {"cell": {"a": 18.967, "b": 3.665, "c": 4.107, "beta": 90.12}, "sites": [["V", "2a", 0, 0, 0], ["V", "2a", 0.3792, 0, 0.2066], ["W", "2a", 0.1899, 0, 0.0252], ["O", "2a", 0.0007, 0, 0.6158], ["O", "2a", 0.0908, 0, 0.0978], ["O", "2a", 0.1898, 0, 0.6052], ["O", "2a", 0.2884, 0, 0.1023], ["O", "2a", 0.3777, 0, 0.5907], ["O", "2a", 0.4806, 0, 0.0955], ["O", "2a", 0.6894, 0, 0.1147], ["O", "2a", 0.8981, 0, 0.112]], "relaxed_in": "r²SCAN", "starting_structure": "a calculated one from the Alexandria database"}, "ground_state": {"method": "r²SCAN", "program": "dft", "energy_above_hull_meV_per_atom": 23, "magnetic_order": "none"}, "notes_on_the_results": {"notes": ["The field's k-mesh was a little too coarse. So HSE06's response is corrected by two thirds of the change that r²SCAN shows from that mesh to a converged one, since HSE06's electronic permittivity changed by about that share in our tests. Uncorrected, the mean electronic permittivity is 4.81."]}, "run_times": {"this_property": ["HSE06 single point (11 atoms, 30 k-points): 17 s on 16 vCPUs (AMD EPYC).", "HSE06 DFPT permittivity and Born charges with their ground state (11 atoms, 30 k-points): 5.3 min on 16 vCPUs (AMD EPYC).", "r²SCAN DFPT permittivity and Born charges with their ground state (11 atoms, 30 k-points): 80 s on 4 vCPUs (AMD EPYC).", "r²SCAN DFPT permittivity and Born charges with their ground state (11 atoms, 100 k-points, further k-points of its own for the field's response): 15 s on 16 vCPUs (AMD EPYC).", "Together these used 99 vCPU-minutes."]}}